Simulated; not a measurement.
{"formula": "Ca3P", "space_group": "Pnma", "property": "relaxed structure and formation energy", "method": {"name": "r²SCAN+rVV10", "program": "dft", "known_error": "On layered crystals in our tests, it missed measured formation enthalpies by 0.08 eV per atom and volumes by 1.9% on average. Its competing phases and elements may have used any of our builds. Put on one zero, their energies agreed within 0.13 meV per atom in nine of ten, but about one magnetic run in fifty ended in another state."}, "notes": ["A learned potential took the relaxation's first steps, and DFT finished it. No distortion of lower symmetry was looked for, except any that an order of spins or orbitals brings, so the crystal may be unstable against one.", "The hull is built from a list of measured and predicted phases of these elements, in the same method. Most of those were relaxed by a learned potential and then loosely by DFT, which in a few left the potential's cell as it was.", "The states at the Fermi level are averaged over about 0.1 eV.", "A label such as Ca1 counts that element's sites, in the structure's order.", "The formation energy is relative to fcc Ca and black P (measured enthalpies usually start from red P or else from white P, which lies higher).", "Our list of phases has no other structure of this formula, so none was compared."], "caution": "Some of these results are doubtful; see the notes after them.", "structure": {"cell": {"a": 7.459, "b": 9.928, "c": 6.593}, "sites": [["Ca", "4c", 0.0461, 0.25, 0.1609], ["Ca", "8d", 0.1706, 0.0693, 0.6734], ["P", "4c", 0.3785, 0.25, 0.9338]], "relaxed_in": "r²SCAN+rVV10", "before_relaxation": {"source": "a calculated one from the Alexandria database", "space_group": "Pnma", "cell": {"a": 7.497, "b": 9.913, "c": 6.663}, "sites": [["Ca", "4c", 0.0484, 0.25, 0.1593], ["Ca", "8d", 0.1738, 0.0704, 0.6763], ["P", "4c", 0.3822, 0.25, 0.9391]]}}, "values": {"formation_energy_eV_per_atom": -0.76, "energy_above_hull_meV_per_atom": 93, "cohesive_energy_eV_per_atom": 3.31, "band_gap_eV": 0.0, "states_at_fermi_level_per_eV_per_atom": 0.27, "unenhanced_sommerfeld_coefficient_mJ_per_K2_per_mol_of_atoms": 0.64, "density_g_per_cm3": 2.06, "volume_Å3_per_atom": 30.51, "magnetic_order": "ferromagnetic", "kind_of_order_is_decided_in_this_method": false, "net_moment_μB_per_formula_unit": 1.0, "dimensions_of_bonding": 2, "is_polar": false, "nearest_neighbours_Å": {"Ca–P": 2.9}, "neighbours": {"Ca1": "2 P at 2.90 and 2.95 Å (146° apart) [1 more P at 4.12 Å]", "Ca2": "3 P (1 at 2.91, 1 at 2.93 and 1 at 3.56 Å, the nearest two 99° apart) [CaP₃, flat, with angles of 99, 111 and 149°]", "P": "8 Ca (6 at 2.90 to 2.95 and 2 at 3.56 Å)"}, "shortest_distances_of_other_pairs_Å": {"Ca–Ca": 3.59}, "lowest_mixture_of_other_formulas": [{"formula": "Ca5P3", "space_group": "P6_3/mcm", "share_of_atoms": 0.667, "formation_energy_eV_per_atom": -1.28, "structure_is_by_analogy": true}, {"formula": "Ca", "share_of_atoms": 0.333}], "energy_above_that_mixture_meV_per_atom": 93}, "notes_on_the_results": {"notes": ["A rougher run with slight opposed spins ended close enough in energy to parallel spins that those may not be the lowest, so the kind of order isn't decided.", "Through its 2 P, Ca1 shares corners with 14 Ca (Ca–P–Ca 69 to 140°). Through its 3 P, Ca2 shares edges with 2 Ca, and corners with 17 Ca (Ca–P–Ca 69 to 140°).", "The strongest bonds, judged by their lengths, form layers, and the shortest contact between those is Ca–P at 3.56 Å.", "DFT often gives a metal weak moments that the real one lacks, so this one's may not be real.", "It has no gap, as the valence and conduction bands overlap, by at least 0.33 eV."]}, "run_times": {"relaxation_and_ground_state": ["The learned potential PET-MAD, first guess at the structure, which DFT may not use (16 atoms): 16 s on 4 vCPUs (AMD EPYC).", "r²SCAN+rVV10 single point, 2 runs (16 atoms): 13 s (72 k-points, light settings) and 27 s (24 k-points, spin-polarised) on 4 vCPUs (Intel Xeon).", "r²SCAN+rVV10 single point, 11 runs (16 atoms): from 12 s to 48 s (both of those: 72 k-points, spin-polarised, light settings) on 16 vCPUs (Intel Xeon), summing to 4.5 min.", "r²SCAN+rVV10 relaxation, 2 runs (16 atoms, 90 k-points, 5 steps): 37 s and 42 s (spin-polarised) on 16 vCPUs (Intel Xeon).", "r²SCAN+rVV10 single point with band energies, 4 runs (16 atoms, 200 k-points, spin-polarised): from 34 s (bands at 114 k-points) to 42 s (bands at 32 k-points) on 16 vCPUs, summing to 2.5 min.", "Together these used 2.3 vCPU-hours."]}}